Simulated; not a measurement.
{"formula": "Li6MoN4", "space_group": "P4_2/nmc", "property": "Seebeck coefficient against doping and temperature", "of": {"carriers": "electrons"}, "method": {"name": "Boltzmann equation at a constant relaxation time, on r²SCAN's bands with spin–orbit coupling", "program": "The DFT code and BoltzTraP2 26.3.1", "known_error": "In our only tests with gaps over 1 eV in r²SCAN, on three oxides and TiCoSb, whose gaps reach 2.2 eV, it fell short of all 14 measured coefficients, typically by a third."}, "notes": ["BoltzTraP2 interpolated the bands from 92 k-points that symmetry leaves distinct, and misses further points near the edges by about 1 meV.", "Each mass is that of one parabolic band with as many electrons and the same conductivity or Seebeck coefficient.", "The values without an axis are for grains of all orientations side by side.", "While one sign of carrier conducts, the coefficient depends on how the relaxation time changes with energy, and not on its length. The second set of values has scattering in proportion to the density of states, which in doped crystals missed measurements by more, nearly always falling short, and sometimes had the wrong sign.", "Doping only moves the Fermi level in the static crystal's bands, which is crude at 10²¹ per cm³. Phonon drag and polarons are left out, and whether the crystal can be so doped or so heated isn't calculated.", "The remaining notes are on the crystal's structure and ground state.", "The gap in r²SCAN is typically 20 to 30% too narrow, by our tests."], "caution": "Some of these results are doubtful; see the notes after them.", "structure": {"origin_choice": 2, "cell": {"a": 6.632, "c": 4.881}, "sites": [["Li", "4d", 0.25, 0.25, 0.17], ["Li", "8f", 0.5363, 0.4637, 0.25], ["Mo", "2a", 0.75, 0.25, 0.75], ["N", "8g", 0.25, 0.5086, 0.4486]], "relaxed_in": "r²SCAN", "starting_structure": "a calculated one from the Materials Project"}, "values": {"net_doping_per_cm3": [1e+18, 1e+19, 1e+20, 1e+21], "seebeck_coefficient_microvolt_per_K": {"300 K": [-641, -443, -250, -89], "600 K": [-730, -532, -335, -151], "900 K": [-776, -578, -380, -188]}, "seebeck_coefficient_with_scattering_by_density_of_states_microvolt_per_K": {"300 K": [-585, -387, -198, -55], "600 K": [-675, -477, -282, -104], "900 K": [-724, -526, -329, -140]}, "seebeck_coefficient_by_axis_microvolt_per_K": {"a": {"300 K": [-646, -448, -255, -96], "600 K": [-735, -537, -340, -153], "900 K": [-777, -579, -381, -187]}, "c": {"300 K": [-625, -427, -232, -60], "600 K": [-709, -511, -315, -141], "900 K": [-774, -576, -379, -197]}}, "conductivity_over_relaxation_time_1e18_per_ohm_m_s": {"300 K": [0.013, 0.13, 1.3, 12], "600 K": [0.012, 0.12, 1.2, 11], "900 K": [0.01, 0.1, 0.99, 9.2]}, "conductivity_over_relaxation_time_by_axis_1e18_per_ohm_m_s": {"a": {"300 K": [0.015, 0.15, 1.5, 14], "600 K": [0.014, 0.14, 1.4, 13], "900 K": [0.012, 0.12, 1.2, 11]}, "c": {"300 K": [0.0096, 0.096, 0.93, 6.4], "600 K": [0.0071, 0.071, 0.69, 5.6], "900 K": [0.0057, 0.057, 0.56, 5.0]}}, "fermi_level_above_the_conduction_band_bottom_eV": {"300 K": [-0.13, -0.07, 0.0, 0.1], "600 K": [-0.31, -0.2, -0.07, 0.08], "900 K": [-0.53, -0.35, -0.17, 0.04]}, "conductivity_mass_in_electron_masses": {"300 K": [2.1, 2.1, 2.1, 2.4], "600 K": [2.4, 2.4, 2.4, 2.6], "900 K": [2.8, 2.8, 2.8, 3.1]}, "seebeck_mass_in_electron_masses": {"300 K": [3.1, 3.1, 3.1, 3.2], "600 K": [3.1, 3.1, 3.1, 3.1], "900 K": [3.0, 3.0, 3.0, 2.9]}, "highest_power_factor_over_relaxation_time_1e10_W_per_m_K2_s": {"300 K": 11, "600 K": 24, "900 K": 33}, "doping_at_that_power_factor_per_cm3": {"300 K": 4e+20, "600 K": 9e+20, "900 K": 1e+21}, "seebeck_coefficient_at_that_power_factor_microvolt_per_K": {"300 K": -145, "600 K": -160, "900 K": -188}, "gap_of_these_bands_eV": 3.09}, "ground_state": {"method": "r²SCAN", "program": "dft", "energy_above_hull_meV_per_atom": 0, "magnetic_order": "none"}, "notes_on_the_results": {"notes": ["The bands have a gap of 3.09 eV, against a gap of 3.09 eV without spin–orbit coupling.", "Within 0.3 eV of their bottom, the conduction bands have minima at a point near k = (0, 0, 0.28) (2 valleys) and at M (one valley, shared by 2 bands, 0.27 eV higher). Here k is in the reciprocal axes of the conventional cell. Valleys with a barrier of under 15 meV between them count as one.", "The highest power factor is sought among the dopings of 10¹⁷ to 10²¹ per cm³ that give the coefficient the carriers' own sign, and leave the Fermi level within 0.5 eV of the gap. At 900 K it is still rising at one of those limits."]}, "run_times": {"this_property": ["r²SCAN+SOC single point with band energies, 3 runs (22 atoms, 48 k-points): from 6 s (bands at 3 k-points) to 20 s (bands at 86 k-points) on 16 vCPUs (AMD EPYC), summing to 33 s.", "BoltzTraP2, band interpolation and Boltzmann transport (22 atoms, 14 bands, 92 irreducible k-points): 6 s on 4 vCPUs (AMD EPYC).", "BoltzTraP2, band interpolation and search for valleys (22 atoms, 14 bands, 92 irreducible k-points): 3 s on 4 vCPUs (AMD EPYC).", "Together these used 9.4 vCPU-minutes."]}}